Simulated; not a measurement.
{"formula": "Mn5SiB2", "space_group": "I4/mcm", "property": "a calculation that gave no result", "of": {"calculation": "a slab", "settings": {"faces": 3, "most_electrons": 2100, "hybrid_electrons": 1200, "states": true, "thickness": 12, "hybrid": false}, "face": "(1 0 1)", "cut": "3 of 3"}, "method": {"name": "a slab, for the crystal as relaxed in r²SCAN", "program": "dft"}, "notes": ["The remaining notes are on the crystal's structure and ground state.", "r²SCAN can give a metal moments that are too large, or that the real one lacks, and can choose the wrong order."], "structure": {"cell": {"a": 5.584, "c": 10.397}, "sites": [["Mn", "4c", 0, 0, 0], ["Mn", "16l", 0.1698, 0.6698, 0.1364], ["Si", "4a", 0, 0, 0.25], ["B", "8h", 0.3816, 0.8816, 0]], "relaxed_in": "r²SCAN", "starting_structure": "a calculated one from the Materials Project"}, "ground_state": {"method": "r²SCAN", "program": "dft", "energy_above_hull_meV_per_atom": 28, "magnetic_order": "ferromagnetic"}, "notes_on_the_results": {"notes": ["The slab of (1 0 1) gave no values. A run needed more time or memory than it was given."]}, "run_times": {"this_calculation": ["The learned potential PET-OMat, first guess at the structure, which DFT may not use (16 atoms): 8 s on 4 vCPUs (Intel Xeon).", "The learned potential PET-OMat, screening and relaxations of candidate slabs, 3 runs (at most 96 atoms): from 1.8 min (1 face) to 4.3 min (13 faces) on 16 vCPUs (AMD EPYC), summing to 8.1 min.", "r²SCAN relaxation in a fixed cell, 3 runs (spin-polarised, cell with vacuum): from 2.8 min (32 atoms, 49 k-points, 5 steps) to 16 min (48 atoms, 36 k-points, 6 steps) on 16 vCPUs (AMD EPYC), summing to 22 min.", "r²SCAN relaxation in a fixed cell (48 atoms, 42 k-points, spin-polarised, cell with vacuum, 8 steps): 3.6 h on 32 vCPUs (Intel Xeon).", "r²SCAN single point, 7 runs (spin-polarised): from 79 s (32 atoms, 100 k-points, cell with vacuum) to 39 min (48 atoms, 90 k-points, cell with vacuum) on 16 vCPUs (AMD EPYC), summing to 72 min.", "r²SCAN relaxation in a fixed cell, with its SCF unconverged, 5 runs (spin-polarised, cell with vacuum): from 50 min (48 atoms, 42 k-points, 2 steps) to 8.6 h (96 atoms, 24 k-points) on 16 vCPUs (AMD EPYC), summing to 23 h.", "r²SCAN relaxation in a fixed cell, out of memory, 2 runs (96 atoms, spin-polarised, cell with vacuum): 8 s (24 k-points) and 8 s (18 k-points) on 32 vCPUs (AMD EPYC).", "r²SCAN relaxation in a fixed cell, unfinished (96 atoms, 28 k-points, spin-polarised, cell with vacuum): 6.4 h on 16 vCPUs (AMD EPYC).", "Together these used 613 vCPU-hours."]}}